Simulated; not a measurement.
{"formula": "CaTaIr2Al", "space_group": "I-4m2", "property": "electron–phonon coupling and superconductivity", "method": {"name": "Harmonic phonons and their coupling to the electrons by linear response in PBEsol, with spin–orbit coupling, and then the isotropic Eliashberg equations, with an assumed μ* of 0.13, the conventional value (arXiv:cond-mat/9604124), which we take at the phonons' root mean square energy", "program": "dft", "known_error": "In our tests on 11 heavy superconductors it gave 0.4 to 3.4 times the measured transition temperatures, and typically 0.8 times."}, "notes": ["The mesh of phonons stands for a supercell 12 Å wide. The electrons' smearing of 0.4 eV, with which the phonons were calculated, can hide a weak charge-density wave. For the sums over the Fermi surface, the phonons and their coupling were interpolated onto a much denser mesh.", "A transition temperature of zero means that none was found down to 0.1 K.", "It's in PBEsol since we don't run r²SCAN's linear response with spin–orbit coupling."], "caution": "Some of these results are doubtful; see the notes after them.", "values": {"electron_phonon_coupling_lambda": 0.36, "lambda_by_the_element_that_moves": {"Ca": 0.05, "Ta": 0.09, "Ir": 0.2, "Al": 0.03}, "three_lowest_branches_share_of_lambda_percent": 50, "most_strongly_coupled_share_of_the_zone_that_gives_half_of_lambda_percent": 46, "superconducting_temperature_K": 0.0, "superconducting_temperature_at_other_mu_star_K": {"0.10": 0.23, "0.16": 0}, "superconducting_temperature_anisotropic_K": 0.0, "sommerfeld_coefficient_with_phonon_enhancement_mJ_per_K2_per_mol_of_formula_units": 9.1, "states_of_both_spins_at_fermi_level_per_eV_per_atom": 0.57, "plasma_energy_eV": 3.3, "root_mean_square_fermi_speed_1e6_m_per_s": 0.37, "coupling_weighted_logarithmic_mean_phonon_energy_meV": 12, "coupling_weighted_root_mean_square_phonon_energy_meV": 17, "lambda_times_mean_square_phonon_energy_meV2": 100, "phonon_energy_below_which_half_of_lambda_lies_meV": 12, "highest_phonon_energy_meV": 43}, "structure": {"cell": {"a": 4.155, "c": 11.151}, "sites": [["Ca", "2a", 0, 0, 0], ["Ta", "2c", 0, 0.5, 0.25], ["Ir", "4e", 0, 0, 0.3835], ["Al", "2d", 0, 0.5, 0.75]], "relaxed_in": "r²SCAN", "starting_structure": "a calculated one from the Alexandria database"}, "ground_state": {"method": "r²SCAN", "program": "dft", "energy_above_hull_meV_per_atom": 5, "magnetic_order": "none"}, "notes_on_the_results": {"notes": ["The values aren't for the structure given, but for the one to which it relaxes again in PBEsol without spin–orbit coupling, where its volume is 1.5% smaller.", "The density of states is averaged over much less than 0.1 eV, and a mean over that range differs from it.", "With an eighth of the points on the mesh for the Fermi surface, λ comes out within 1%. The full mesh's density of states is within 3% of the converged one. The phonons' own mesh wasn't refined. At q = (0.5, 0, 0.5) in the reciprocal axes of the cell that is given, where a distortion would double the primitive cell, the phonons are merely interpolated, so an instability there could be missed."]}, "run_times": {"this_property": ["PBEsol single point, 2 runs (5 atoms): 7 s (100 k-points) and 11 s (864 k-points) on 4 vCPUs (Intel Xeon).", "PBEsol relaxation (5 atoms, 400 k-points, 6 steps): 16 s on 4 vCPUs (Intel Xeon).", "PBEsol+SOC DFPT electron–phonon coupling with its ground state, Boltzmann resistivity and Eliashberg equations (5 atoms, 432 k-points, 16-point q-mesh, 8,192-point fine k- and q-mesh): 2.3 h on 60 vCPUs (Intel Xeon).", "Together these used 138 vCPU-hours."]}}